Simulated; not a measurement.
{"material": "amorphous Ga₀.₅Zr₀.₅O₁.₅N₀.₁₇ on GaN", "family": "amorphous insulators on GaN and silicon carbide", "design": {"channel": "GaN", "host": "Zr", "guest": "Ga", "share": 0.5, "nitrogen": 0.1}, "what": "one periodic stack of amorphous Ga₀.₅Zr₀.₅O₁.₅N₀.₁₇ and GaN(0001), with two interfaces", "formula": "Ga142Zr22H18N128O74", "method": "Quenched from the melt with the learned potential PET-MAD, and partly relaxed in r²SCAN with the channel's inner planes held. The barriers use this stack's line-up, HSE06 edges for the channel, and dielectric-dependent PBE0 edges for the vibrating glass. The channel is two mirrored halves, whose backs are capped with hydrogen and face each other across a gap.", "check_against_measurements": {"summary": "Barriers for holes were compared with 18 photoemission values from three groups, mostly of simple oxides on GaN. A change of insulator within one group's values was 0.63 eV off, against 1.03 eV for predicting no change, but among the metal oxides alone it was hardly better than predicting no change. Barriers for electrons failed the same check (1.6 eV off, no better than no change), and oxynitrides, the interface's own dipole and the other properties are unchecked.", "properties": {"barrier for holes": {"bar": "missed, with an error in a change of 0.63 eV, where 0.5 was allowed and predicting no change gives 1.03", "least_change_taken_as_resolved": "0.65 eV"}}, "failed": {"barrier for electrons": "an error in a change of 1.63 eV, against a bar of 0.50 and 1.60 for predicting no change"}}, "known_limit": "Against 12 measured cases on GaN and SiC, ten of this method's conduction edges were within about 0.8 eV, as often high as low. MgO's was about 3 eV too low, and that of an oxide of Al and Ti 1.5 eV too high. So a change in the barrier for electrons between insulators was no better than predicting none.", "caveats": ["By our own rule, a cell is partly crystallised if its cations' strongest Bragg peak is over half a perfect crystal's. Glassy ones have 0.15 to 0.4 of it, and some lie between.", "The hybrid's gaps of these glasses can miss those of real films by about 2 eV either way. Silica's is 9.9 eV against a measured 8.9 (Afanas'ev and Stesmans, 2000), and MgO's barriers on GaN are 2.3 eV for holes and 0.1 for electrons, against a measured 1.2 and 2.8 (Supardan and colleagues, 2019)."], "against_photoemission": "This very pair wasn't compared. In the check's Ga₂O₃ on GaN, the insulator's conduction edge over the channel's valence edge is 0.38 eV below one group's measured value, and the barrier for holes is within 0.1 eV of one group's measured value. In the check's ZrO₂ on GaN, the insulator's conduction edge over the channel's valence edge is 0.32 eV below one group's measured value, and the barrier for holes is 0.75 eV above one group's measured value. Nitrogen moves the valence edge, and this design may miss by another amount.", "quench_ps": 13.8, "partly_crystallised": false, "strongest_bragg_peak_of_the_cations": 0.168, "barriers_ev": {"electrons": 1.405, "holes": 0.573}, "r2scan_gap_at_one_k_point_ev": 1.908, "largest_force_left_ev_angstrom": 0.1, "structure_from_learned_potential": {"lattice_angstrom": [[9.567, 5.524, 0.0], [-9.567, 5.524, 0.0], [0.0, 0.0, 46.645]], "sites_fractional": [["Ga", 0.007, 0.5077, 0.5978], ["Ga", 0.1719, 0.8401, 0.6003], ["Ga", 0.0041, 0.0061, 0.6005], ["Ga", 0.1709, 0.3412, 0.6001], ["Ga", 0.3384, 0.6731, 0.5994], ["Ga", 0.3363, 0.1732, 0.6023], ["Ga", 0.502, 0.5041, 0.6017], ["Ga", 0.6697, 0.8409, 0.6016], ["Ga", 0.5001, 0.0026, 0.5986], ["Ga", 0.6717, 0.3406, 0.6042], ["Ga", 0.8427, 0.675, 0.6042], ["Ga", 0.8392, 0.1693, 0.6027], ["N", 0.1739, 0.676, 0.5861], ["N", 0.3358, 0.0085, 0.5869], ["N", 0.17, 0.1729, 0.5876], ["N", 0.3382, 0.5056, 0.5864], ["N", 0.5046, 0.8377, 0.5861], ["N", 0.506, 0.3389, 0.5888], ["N", 0.6732, 0.6724, 0.59], ["N", 0.8362, 0.0036, 0.5876], ["N", 0.6726, 0.1737, 0.5894], ["N", 0.8358, 0.5063, 0.5886], ["N", 0.0032, 0.8381, 0.5878], ["N", 0.0007, 0.3354, 0.5874], ["Ga", 0.1683, 0.6685, 0.5449], ["Ga", 0.3332, 0.0013, 0.5455], ["Ga", 0.1674, 0.1673, 0.5458], ["Ga", 0.3342, 0.5006, 0.5453], ["Ga", 0.5007, 0.8335, 0.545], ["Ga", 0.501, 0.3339, 0.5465], ["Ga", 0.668, 0.6675, 0.5469], ["Ga", 0.8334, 0.0004, 0.5458], ["Ga", 0.6685, 0.1688, 0.5466], ["Ga", 0.8324, 0.5008, 0.5463], ["Ga", 0.9997, 0.8332, 0.546], ["Ga", 0.9997, 0.3325, 0.5455], ["N", 0.0, 0.5, 0.5321], ["N", 0.1667, 0.8333, 0.5321], ["N", 0.0, 0.0, 0.5321], ["N", 0.1667, 0.3333, 0.5321], ["N", 0.3333, 0.6667, 0.5321], ["N", 0.3333, 0.1667, 0.5321], ["N", 0.5, 0.5, 0.5321], ["N", 0.6667, 0.8333, 0.5321], ["N", 0.5, 0.0, 0.5321], ["N", 0.6667, 0.3333, 0.5321], ["N", 0.8333, 0.6667, 0.5321], ["N", 0.8333, 0.1667, 0.5321], ["Ga", 0.0, 0.5, 0.4901], ["Ga", 0.1667, 0.8333, 0.4901], ["Ga", 0.0, 0.0, 0.4901], ["Ga", 0.1667, 0.3333, 0.4901], ["Ga", 0.3333, 0.6667, 0.4901], ["Ga", 0.3333, 0.1667, 0.4901], ["Ga", 0.5, 0.5, 0.4901], ["Ga", 0.6667, 0.8333, 0.4901], ["Ga", 0.5, 0.0, 0.4901], ["Ga", 0.6667, 0.3333, 0.4901], ["Ga", 0.8333, 0.6667, 0.4901], ["Ga", 0.8333, 0.1667, 0.4901], ["N", 0.1667, 0.6667, 0.4764], ["N", 0.3333, 1.0, 0.4764], ["N", 0.1667, 0.1667, 0.4764], ["N", 0.3333, 0.5, 0.4764], ["N", 0.5, 0.8333, 0.4764], ["N", 0.5, 0.3333, 0.4764], ["N", 0.6667, 0.6667, 0.4764], ["N", 0.8333, 1.0, 0.4764], ["N", 0.6667, 0.1667, 0.4764], ["N", 0.8333, 0.5, 0.4764], ["N", 0.0, 0.8333, 0.4764], ["N", 1.0, 0.3333, 0.4764], ["Ga", 0.1667, 0.6667, 0.4345], ["Ga", 0.3333, 1.0, 0.4345], ["Ga", 0.1667, 0.1667, 0.4345], ["Ga", 0.3333, 0.5, 0.4345], ["Ga", 0.5, 0.8333, 0.4345], ["Ga", 0.5, 0.3333, 0.4345], ["Ga", 0.6667, 0.6667, 0.4345], ["Ga", 0.8333, 1.0, 0.4345], ["Ga", 0.6667, 0.1667, 0.4345], ["Ga", 0.8333, 0.5, 0.4345], ["Ga", 0.0, 0.8333, 0.4345], ["Ga", 1.0, 0.3333, 0.4345], ["N", 0.0, 0.5, 0.4207], ["N", 0.1667, 0.8333, 0.4207], ["N", 0.0, 0.0, 0.4207], ["N", 0.1667, 0.3333, 0.4207], ["N", 0.3333, 0.6667, 0.4207], ["N", 0.3333, 0.1667, 0.4207], ["N", 0.5, 0.5, 0.4207], ["N", 0.6667, 0.8333, 0.4207], ["N", 0.5, 0.0, 0.4207], ["N", 0.6667, 0.3333, 0.4207], ["N", 0.8333, 0.6667, 0.4207], ["N", 0.8333, 0.1667, 0.4207], ["Ga", 0.0, 0.5, 0.3788], ["Ga", 0.1667, 0.8333, 0.3788], ["Ga", 0.0, 0.0, 0.3788], ["Ga", 0.1667, 0.3333, 0.3788], ["Ga", 0.3333, 0.6667, 0.3788], ["Ga", 0.3333, 0.1667, 0.3788], ["Ga", 0.5, 0.5, 0.3788], ["Ga", 0.6667, 0.8333, 0.3788], ["Ga", 0.5, 0.0, 0.3788], ["Ga", 0.6667, 0.3333, 0.3788], ["Ga", 0.8333, 0.6667, 0.3788], ["Ga", 0.8333, 0.1667, 0.3788], ["N", 0.1667, 0.6667, 0.3651], ["N", 0.3333, 1.0, 0.3651], ["N", 0.1667, 0.1667, 0.3651], ["N", 0.3333, 0.5, 0.3651], ["N", 0.5, 0.8333, 0.3651], ["N", 0.5, 0.3333, 0.3651], ["N", 0.6667, 0.6667, 0.3651], ["N", 0.8333, 1.0, 0.3651], ["N", 0.6667, 0.1667, 0.3651], ["N", 0.8333, 0.5, 0.3651], ["N", 0.0, 0.8333, 0.3651], ["N", 1.0, 0.3333, 0.3651], ["H", 0.3333, 1.0, 0.3432], ["H", 0.1667, 0.1667, 0.3432], ["H", 0.3333, 0.5, 0.3432], ["H", 0.5, 0.8333, 0.3432], ["H", 0.6667, 0.6667, 0.3432], ["H", 0.6667, 0.1667, 0.3432], ["H", 0.8333, 0.5, 0.3432], ["H", 0.0, 0.8333, 0.3432], ["H", 1.0, 0.3333, 0.3432], ["Ga", 0.9953, 0.4964, 0.0023], ["Ga", 0.1615, 0.826, 1.0], ["Ga", 0.9973, 0.994, 0.9994], ["Ga", 0.1628, 0.3316, 0.0011], ["Ga", 0.3325, 0.6619, 0.0029], ["Ga", 0.3271, 0.162, 0.9964], ["Ga", 0.4945, 0.4935, 0.0007], ["Ga", 0.663, 0.8295, 0.0004], ["Ga", 0.4942, 0.9919, 0.0013], ["Ga", 0.6597, 0.3248, 0.0009], ["Ga", 0.827, 0.6563, 0.9995], ["Ga", 0.8321, 0.1632, 0.0001], ["N", 0.1633, 0.6626, 0.0145], ["N", 0.3278, 0.9966, 0.0129], ["N", 0.164, 0.1633, 0.0129], ["N", 0.3303, 0.4941, 0.0149], ["N", 0.5001, 0.831, 0.0152], ["N", 0.4931, 0.3255, 0.0131], ["N", 0.6627, 0.6623, 0.0132], ["N", 0.8318, 0.9961, 0.0131], ["N", 0.6639, 0.16, 0.0137], ["N", 0.8252, 0.4922, 0.0147], ["N", 0.9937, 0.8243, 0.0131], ["N", 0.9957, 0.3288, 0.0142], ["Ga", 0.1663, 0.6668, 0.0561], ["Ga", 0.3325, 0.0003, 0.0551], ["Ga", 0.1671, 0.1661, 0.055], ["Ga", 0.3332, 0.499, 0.0563], ["Ga", 0.5008, 0.8336, 0.0564], ["Ga", 0.4985, 0.3317, 0.0553], ["Ga", 0.6664, 0.6662, 0.0554], ["Ga", 0.8336, 0.9996, 0.0554], ["Ga", 0.6667, 0.166, 0.0557], ["Ga", 0.832, 0.4993, 0.0561], ["Ga", 0.9991, 0.8319, 0.0553], ["Ga", 0.9996, 0.3325, 0.056], ["N", 0.0, 0.5, 0.0694], ["N", 0.1667, 0.8333, 0.0694], ["N", 0.0, 0.0, 0.0694], ["N", 0.1667, 0.3333, 0.0694], ["N", 0.3333, 0.6667, 0.0694], ["N", 0.3333, 0.1667, 0.0694], ["N", 0.5, 0.5, 0.0694], ["N", 0.6667, 0.8333, 0.0694], ["N", 0.5, 0.0, 0.0694], ["N", 0.6667, 0.3333, 0.0694], ["N", 0.8333, 0.6667, 0.0694], ["N", 0.8333, 0.1667, 0.0694], ["Ga", 0.0, 0.5, 0.1114], ["Ga", 0.1667, 0.8333, 0.1114], ["Ga", 0.0, 0.0, 0.1114], ["Ga", 0.1667, 0.3333, 0.1114], ["Ga", 0.3333, 0.6667, 0.1114], ["Ga", 0.3333, 0.1667, 0.1114], ["Ga", 0.5, 0.5, 0.1114], ["Ga", 0.6667, 0.8333, 0.1114], ["Ga", 0.5, 0.0, 0.1114], ["Ga", 0.6667, 0.3333, 0.1114], ["Ga", 0.8333, 0.6667, 0.1114], ["Ga", 0.8333, 0.1667, 0.1114], ["N", 0.1667, 0.6667, 0.1251], ["N", 0.3333, 1.0, 0.1251], ["N", 0.1667, 0.1667, 0.1251], ["N", 0.3333, 0.5, 0.1251], ["N", 0.5, 0.8333, 0.1251], ["N", 0.5, 0.3333, 0.1251], ["N", 0.6667, 0.6667, 0.1251], ["N", 0.8333, 1.0, 0.1251], ["N", 0.6667, 0.1667, 0.1251], ["N", 0.8333, 0.5, 0.1251], ["N", 0.0, 0.8333, 0.1251], ["N", 1.0, 0.3333, 0.1251], ["Ga", 0.1667, 0.6667, 0.167], ["Ga", 0.3333, 1.0, 0.167], ["Ga", 0.1667, 0.1667, 0.167], ["Ga", 0.3333, 0.5, 0.167], ["Ga", 0.5, 0.8333, 0.167], ["Ga", 0.5, 0.3333, 0.167], ["Ga", 0.6667, 0.6667, 0.167], ["Ga", 0.8333, 1.0, 0.167], ["Ga", 0.6667, 0.1667, 0.167], ["Ga", 0.8333, 0.5, 0.167], ["Ga", 0.0, 0.8333, 0.167], ["Ga", 1.0, 0.3333, 0.167], ["N", 0.0, 0.5, 0.1808], ["N", 0.1667, 0.8333, 0.1808], ["N", 0.0, 0.0, 0.1808], ["N", 0.1667, 0.3333, 0.1808], ["N", 0.3333, 0.6667, 0.1808], ["N", 0.3333, 0.1667, 0.1808], ["N", 0.5, 0.5, 0.1808], ["N", 0.6667, 0.8333, 0.1808], ["N", 0.5, 0.0, 0.1808], ["N", 0.6667, 0.3333, 0.1808], ["N", 0.8333, 0.6667, 0.1808], ["N", 0.8333, 0.1667, 0.1808], ["Ga", 0.0, 0.5, 0.2227], ["Ga", 0.1667, 0.8333, 0.2227], ["Ga", 0.0, 0.0, 0.2227], ["Ga", 0.1667, 0.3333, 0.2227], ["Ga", 0.3333, 0.6667, 0.2227], ["Ga", 0.3333, 0.1667, 0.2227], ["Ga", 0.5, 0.5, 0.2227], ["Ga", 0.6667, 0.8333, 0.2227], ["Ga", 0.5, 0.0, 0.2227], ["Ga", 0.6667, 0.3333, 0.2227], ["Ga", 0.8333, 0.6667, 0.2227], ["Ga", 0.8333, 0.1667, 0.2227], ["N", 0.1667, 0.6667, 0.2364], ["N", 0.3333, 1.0, 0.2364], ["N", 0.1667, 0.1667, 0.2364], ["N", 0.3333, 0.5, 0.2364], ["N", 0.5, 0.8333, 0.2364], ["N", 0.5, 0.3333, 0.2364], ["N", 0.6667, 0.6667, 0.2364], ["N", 0.8333, 1.0, 0.2364], ["N", 0.6667, 0.1667, 0.2364], ["N", 0.8333, 0.5, 0.2364], ["N", 0.0, 0.8333, 0.2364], ["N", 1.0, 0.3333, 0.2364], ["H", 0.3333, 1.0, 0.2583], ["H", 0.1667, 0.1667, 0.2583], ["H", 0.3333, 0.5, 0.2583], ["H", 0.5, 0.8333, 0.2583], ["H", 0.6667, 0.6667, 0.2583], ["H", 0.6667, 0.1667, 0.2583], ["H", 0.8333, 0.5, 0.2583], ["H", 0.0, 0.8333, 0.2583], ["H", 1.0, 0.3333, 0.2583], ["O", 0.1796, 0.8653, 0.6397], ["O", 0.4851, 0.8549, 0.6872], ["N", 0.6841, 0.6899, 0.9066], ["O", 0.1061, 0.2399, 0.9129], ["O", 0.8915, 0.5802, 0.902], ["Zr", 0.3698, 0.0792, 0.8255], ["Zr", 0.2405, 0.4561, 0.8365], ["Ga", 0.2864, 0.7823, 0.843], ["O", 0.4683, 0.6434, 0.7497], ["O", 0.8367, 0.1388, 0.6427], ["O", 0.1927, 0.5757, 0.7333], ["O", 0.2026, 0.7681, 0.8087], ["Ga", 0.4872, 0.1434, 0.9428], ["Zr", 0.3158, 0.3549, 0.9331], ["N", 0.9636, 0.8145, 0.827], ["O", 0.1601, 0.3476, 0.9612], ["O", 0.4652, 0.3897, 0.7748], ["Ga", 0.772, 0.7358, 0.8306], ["O", 0.4896, 0.8378, 0.9075], ["O", 0.0272, 0.4343, 0.6844], ["O", 0.1795, 0.9402, 0.6918], ["O", 0.5532, 0.8114, 0.7996], ["Zr", 0.122, 0.7454, 0.725], ["O", 0.7026, 0.8045, 0.8586], ["O", 0.3148, 0.5251, 0.6853], ["O", 0.3208, 0.867, 0.7397], ["O", 0.589, 0.6908, 0.6922], ["O", 0.4894, 0.496, 0.9605], ["O", 0.4393, 0.4909, 0.855], ["O", 0.2134, 0.0393, 0.8536], ["Ga", 0.6272, 0.7435, 0.7731], ["Zr", 0.8147, 0.4734, 0.739], ["Ga", 0.3449, 0.0178, 0.7613], ["O", 0.2772, 0.3578, 0.7342], ["Ga", 0.0634, 0.8563, 0.8612], ["O", 0.1223, 0.2048, 0.6867], ["O", 0.5295, 0.1046, 0.684], ["Ga", 0.6567, 0.2159, 0.7675], ["Zr", 0.6222, 0.4523, 0.806], ["O", 0.705, 0.5762, 0.735], ["Zr", 0.3343, 0.9157, 0.6709], ["O", 0.7205, 0.5512, 0.8474], ["Ga", 0.5907, 0.2897, 0.6803], ["O", 0.9656, 0.4869, 0.9638], ["Zr", 0.1163, 0.0603, 0.7224], ["O", 0.2519, 0.4722, 0.7957], ["Ga", 0.9468, 0.0868, 0.6688], ["O", 0.3928, 0.522, 0.9094], ["O", 0.5938, 0.1197, 0.9135], ["Zr", 0.7657, 0.739, 0.7112], ["Ga", 0.5032, 0.6771, 0.6568], ["O", 0.0047, 0.1461, 0.7381], ["Zr", 0.0805, 0.369, 0.7211], ["O", 0.9922, 0.6376, 0.7591], ["Ga", 0.4502, 0.3215, 0.7358], ["Zr", 0.5008, 0.6723, 0.8806], ["O", 0.6457, 0.8469, 0.6414], ["Zr", 0.6468, 0.0186, 0.666], ["O", 0.6045, 0.3934, 0.9], ["O", 0.3478, 0.6792, 0.9647], ["N", 0.492, 0.0855, 0.7884], ["O", 0.1801, 0.367, 0.6393], ["Ga", 0.8212, 0.8688, 0.8931], ["O", 0.6652, 0.8252, 0.9597], ["O", 0.0615, 0.8853, 0.7453], ["O", 0.921, 0.364, 0.9145], ["Zr", 0.3189, 0.3366, 0.6656], ["Ga", 0.6503, 0.6535, 0.9458], ["O", 0.7638, 0.3944, 0.6965], ["Ga", 0.9982, 0.2819, 0.9373], ["O", 0.0688, 0.451, 0.8516], ["O", 0.019, 0.9826, 0.9608], ["O", 0.698, 0.3685, 0.6444], ["N", 0.7145, 0.0871, 0.7637], ["O", 0.341, 0.6722, 0.6393], ["Ga", 0.3496, 0.467, 0.7663], ["N", 0.3289, 0.1621, 0.9538], ["O", 0.9172, 0.3582, 0.7388], ["Zr", 0.816, 0.4494, 0.9381], ["O", 0.7879, 0.6135, 0.9601], ["Ga", 0.1774, 0.5231, 0.6578], ["O", 0.4899, 0.283, 0.8364], ["O", 0.0031, 0.0013, 0.6403], ["O", 0.315, 0.1315, 0.7367], ["O", 0.0356, 0.534, 0.6364], ["O", 0.1919, 0.6066, 0.9128], ["Zr", 0.6725, 0.995, 0.9349], ["Ga", 0.4621, 0.9877, 0.8886], ["Zr", 0.3049, 0.7717, 0.9358], ["O", 0.8849, 0.69, 0.6449], ["O", 0.4835, 0.9844, 0.6374], ["O", 0.3468, 0.6628, 0.8541], ["O", 0.6041, 0.2911, 0.7379], ["Ga", 0.8118, 0.0519, 0.7373], ["O", 0.838, 0.1554, 0.9591], ["Ga", 0.5739, 0.9699, 0.7883], ["O", 0.4942, 0.9871, 0.9611], ["Zr", 0.8947, 0.5191, 0.6666], ["O", 0.4667, 0.3421, 0.6946], ["O", 0.6469, 0.2991, 0.9605], ["Zr", 0.0412, 0.5354, 0.8854], ["Zr", 0.3817, 0.6843, 0.7144], ["O", 0.312, 0.9507, 0.9134], ["O", 0.9373, 0.9188, 0.6916], ["O", 0.744, 0.3994, 0.7839], ["Zr", 0.0611, 0.8019, 0.7914], ["O", 0.7517, 0.8571, 0.7431], ["N", 0.6919, 0.6521, 0.7958], ["Zr", 0.1481, 0.9692, 0.9351], ["O", 0.7985, 0.0142, 0.905], ["O", 0.2216, 0.7212, 0.6882], ["Ga", 0.475, 0.3555, 0.8714], ["O", 0.1657, 0.8221, 0.9592], ["Zr", 0.133, 0.1454, 0.877], ["Ga", 0.7322, 0.5684, 0.8867], ["O", 0.1318, 0.7365, 0.8676], ["O", 0.1482, 0.2514, 0.8436], ["O", 0.3402, 0.2043, 0.6413], ["N", 0.0147, 0.9285, 0.8943], ["O", 0.9329, 0.6578, 0.7008], ["O", 0.4834, 0.511, 0.6414], ["N", 0.4335, 0.9672, 0.8501], ["Ga", 0.031, 0.8695, 0.661], ["O", 0.8004, 0.0643, 0.6962], ["O", 0.3237, 0.2434, 0.8953], ["O", 0.2213, 0.0061, 0.7912]]}, "structure_after_r2scan": {"lattice_angstrom": [[9.567, 5.524, 0.0], [-9.567, 5.524, 0.0], [0.0, 0.0, 46.645]], "sites_fractional": [["Ga", 0.0065, 0.5067, 0.5982], ["Ga", 0.1715, 0.8392, 0.6004], ["Ga", 0.0033, 0.0048, 0.6006], ["Ga", 0.1704, 0.3403, 0.6003], ["Ga", 0.3378, 0.672, 0.5996], ["Ga", 0.3356, 0.1723, 0.6023], ["Ga", 0.5015, 0.503, 0.6019], ["Ga", 0.6689, 0.8395, 0.6019], ["Ga", 0.4994, 0.0013, 0.5989], ["Ga", 0.671, 0.3393, 0.6042], ["Ga", 0.8423, 0.6736, 0.6044], ["Ga", 0.8382, 0.168, 0.6029], ["N", 0.1734, 0.6749, 0.5862], ["N", 0.3355, 0.0077, 0.587], ["N", 0.1692, 0.1719, 0.5877], ["N", 0.3378, 0.5047, 0.5865], ["N", 0.5041, 0.8366, 0.5862], ["N", 0.5056, 0.3381, 0.5887], ["N", 0.673, 0.6715, 0.59], ["N", 0.8355, 0.0025, 0.5877], ["N", 0.6719, 0.1725, 0.5893], ["N", 0.8355, 0.5052, 0.5886], ["N", 0.0028, 0.8371, 0.5878], ["N", 0.0001, 0.3344, 0.5875], ["Ga", 0.1683, 0.6685, 0.545], ["Ga", 0.3333, 0.0013, 0.5456], ["Ga", 0.1674, 0.1673, 0.546], ["Ga", 0.3341, 0.5005, 0.5454], ["Ga", 0.5007, 0.8334, 0.5452], ["Ga", 0.501, 0.3339, 0.5466], ["Ga", 0.668, 0.6674, 0.547], ["Ga", 0.8333, 0.0003, 0.546], ["Ga", 0.6683, 0.1686, 0.5467], ["Ga", 0.8324, 0.5008, 0.5464], ["Ga", 0.9997, 0.8332, 0.5461], ["Ga", 0.9997, 0.3324, 0.5457], ["N", 0.0, 0.5, 0.5321], ["N", 0.1667, 0.8333, 0.5321], ["N", 0.0, 0.0, 0.5321], ["N", 0.1667, 0.3333, 0.5321], ["N", 0.3333, 0.6667, 0.5321], ["N", 0.3333, 0.1667, 0.5321], ["N", 0.5, 0.5, 0.5321], ["N", 0.6667, 0.8333, 0.5321], ["N", 0.5, 0.0, 0.5321], ["N", 0.6667, 0.3333, 0.5321], ["N", 0.8333, 0.6667, 0.5321], ["N", 0.8333, 0.1667, 0.5321], ["Ga", 0.0, 0.5, 0.4901], ["Ga", 0.1667, 0.8333, 0.4901], ["Ga", 0.0, 0.0, 0.4901], ["Ga", 0.1667, 0.3333, 0.4901], ["Ga", 0.3333, 0.6667, 0.4901], ["Ga", 0.3333, 0.1667, 0.4901], ["Ga", 0.5, 0.5, 0.4901], ["Ga", 0.6667, 0.8333, 0.4901], ["Ga", 0.5, 0.0, 0.4901], ["Ga", 0.6667, 0.3333, 0.4901], ["Ga", 0.8333, 0.6667, 0.4901], ["Ga", 0.8333, 0.1667, 0.4901], ["N", 0.1667, 0.6667, 0.4764], ["N", 0.3333, 1.0, 0.4764], ["N", 0.1667, 0.1667, 0.4764], ["N", 0.3333, 0.5, 0.4764], ["N", 0.5, 0.8333, 0.4764], ["N", 0.5, 0.3333, 0.4764], ["N", 0.6667, 0.6667, 0.4764], ["N", 0.8333, 1.0, 0.4764], ["N", 0.6667, 0.1667, 0.4764], ["N", 0.8333, 0.5, 0.4764], ["N", 0.0, 0.8333, 0.4764], ["N", 1.0, 0.3333, 0.4764], ["Ga", 0.1667, 0.6667, 0.4345], ["Ga", 0.3333, 1.0, 0.4345], ["Ga", 0.1667, 0.1667, 0.4345], ["Ga", 0.3333, 0.5, 0.4345], ["Ga", 0.5, 0.8333, 0.4345], ["Ga", 0.5, 0.3333, 0.4345], ["Ga", 0.6667, 0.6667, 0.4345], ["Ga", 0.8333, 1.0, 0.4345], ["Ga", 0.6667, 0.1667, 0.4345], ["Ga", 0.8333, 0.5, 0.4345], ["Ga", 0.0, 0.8333, 0.4345], ["Ga", 1.0, 0.3333, 0.4345], ["N", 0.0, 0.5, 0.4207], ["N", 0.1667, 0.8333, 0.4207], ["N", 0.0, 0.0, 0.4207], ["N", 0.1667, 0.3333, 0.4207], ["N", 0.3333, 0.6667, 0.4207], ["N", 0.3333, 0.1667, 0.4207], ["N", 0.5, 0.5, 0.4207], ["N", 0.6667, 0.8333, 0.4207], ["N", 0.5, 0.0, 0.4207], ["N", 0.6667, 0.3333, 0.4207], ["N", 0.8333, 0.6667, 0.4207], ["N", 0.8333, 0.1667, 0.4207], ["Ga", 0.0, 0.5, 0.3788], ["Ga", 0.1667, 0.8333, 0.3788], ["Ga", 0.0, 0.0, 0.3788], ["Ga", 0.1667, 0.3333, 0.3788], ["Ga", 0.3333, 0.6667, 0.3788], ["Ga", 0.3333, 0.1667, 0.3788], ["Ga", 0.5, 0.5, 0.3788], ["Ga", 0.6667, 0.8333, 0.3788], ["Ga", 0.5, 0.0, 0.3788], ["Ga", 0.6667, 0.3333, 0.3788], ["Ga", 0.8333, 0.6667, 0.3788], ["Ga", 0.8333, 0.1667, 0.3788], ["N", 0.1667, 0.6667, 0.3651], ["N", 0.3333, 1.0, 0.3651], ["N", 0.1667, 0.1667, 0.3651], ["N", 0.3333, 0.5, 0.3651], ["N", 0.5, 0.8333, 0.3651], ["N", 0.5, 0.3333, 0.3651], ["N", 0.6667, 0.6667, 0.3651], ["N", 0.8333, 1.0, 0.3651], ["N", 0.6667, 0.1667, 0.3651], ["N", 0.8333, 0.5, 0.3651], ["N", 0.0, 0.8333, 0.3651], ["N", 1.0, 0.3333, 0.3651], ["H", 0.3333, 1.0, 0.3432], ["H", 0.1667, 0.1667, 0.3432], ["H", 0.3333, 0.5, 0.3432], ["H", 0.5, 0.8333, 0.3432], ["H", 0.6667, 0.6667, 0.3432], ["H", 0.6667, 0.1667, 0.3432], ["H", 0.8333, 0.5, 0.3432], ["H", 0.0, 0.8333, 0.3432], ["H", 1.0, 0.3333, 0.3432], ["Ga", 0.9956, 0.4971, 0.002], ["Ga", 0.1623, 0.8272, 0.9996], ["Ga", 0.9984, 0.9953, 0.9993], ["Ga", 0.1635, 0.333, 0.0009], ["Ga", 0.333, 0.6633, 0.0027], ["Ga", 0.3281, 0.1637, 0.9962], ["Ga", 0.4953, 0.4947, 0.0006], ["Ga", 0.6636, 0.8307, 0.0003], ["Ga", 0.4951, 0.9932, 0.0011], ["Ga", 0.6604, 0.326, 0.0008], ["Ga", 0.8273, 0.6572, 0.9994], ["Ga", 0.833, 0.1646, 0.9999], ["N", 0.1636, 0.6635, 0.0144], ["N", 0.3285, 0.9976, 0.0128], ["N", 0.1648, 0.1647, 0.0129], ["N", 0.3309, 0.4955, 0.0149], ["N", 0.5007, 0.832, 0.0151], ["N", 0.4941, 0.3269, 0.0132], ["N", 0.6634, 0.6636, 0.0133], ["N", 0.8326, 0.9973, 0.0131], ["N", 0.6648, 0.1613, 0.0137], ["N", 0.8257, 0.4932, 0.0147], ["N", 0.9946, 0.8252, 0.013], ["N", 0.9964, 0.3299, 0.0142], ["Ga", 0.1662, 0.6669, 0.056], ["Ga", 0.3325, 0.0004, 0.055], ["Ga", 0.1673, 0.1664, 0.0549], ["Ga", 0.3331, 0.4991, 0.0562], ["Ga", 0.5008, 0.8338, 0.0563], ["Ga", 0.4986, 0.3318, 0.0552], ["Ga", 0.6665, 0.6664, 0.0554], ["Ga", 0.8336, 0.9997, 0.0553], ["Ga", 0.6668, 0.1661, 0.0556], ["Ga", 0.8319, 0.4994, 0.056], ["Ga", 0.9992, 0.832, 0.0551], ["Ga", 0.9996, 0.3326, 0.0559], ["N", 0.0, 0.5, 0.0694], ["N", 0.1667, 0.8333, 0.0694], ["N", 0.0, 0.0, 0.0694], ["N", 0.1667, 0.3333, 0.0694], ["N", 0.3333, 0.6667, 0.0694], ["N", 0.3333, 0.1667, 0.0694], ["N", 0.5, 0.5, 0.0694], ["N", 0.6667, 0.8333, 0.0694], ["N", 0.5, 0.0, 0.0694], ["N", 0.6667, 0.3333, 0.0694], ["N", 0.8333, 0.6667, 0.0694], ["N", 0.8333, 0.1667, 0.0694], ["Ga", 0.0, 0.5, 0.1114], ["Ga", 0.1667, 0.8333, 0.1114], ["Ga", 0.0, 0.0, 0.1114], ["Ga", 0.1667, 0.3333, 0.1114], ["Ga", 0.3333, 0.6667, 0.1114], ["Ga", 0.3333, 0.1667, 0.1114], ["Ga", 0.5, 0.5, 0.1114], ["Ga", 0.6667, 0.8333, 0.1114], ["Ga", 0.5, 0.0, 0.1114], ["Ga", 0.6667, 0.3333, 0.1114], ["Ga", 0.8333, 0.6667, 0.1114], ["Ga", 0.8333, 0.1667, 0.1114], ["N", 0.1667, 0.6667, 0.1251], ["N", 0.3333, 1.0, 0.1251], ["N", 0.1667, 0.1667, 0.1251], ["N", 0.3333, 0.5, 0.1251], ["N", 0.5, 0.8333, 0.1251], ["N", 0.5, 0.3333, 0.1251], ["N", 0.6667, 0.6667, 0.1251], ["N", 0.8333, 1.0, 0.1251], ["N", 0.6667, 0.1667, 0.1251], ["N", 0.8333, 0.5, 0.1251], ["N", 0.0, 0.8333, 0.1251], ["N", 1.0, 0.3333, 0.1251], ["Ga", 0.1667, 0.6667, 0.167], ["Ga", 0.3333, 1.0, 0.167], ["Ga", 0.1667, 0.1667, 0.167], ["Ga", 0.3333, 0.5, 0.167], ["Ga", 0.5, 0.8333, 0.167], ["Ga", 0.5, 0.3333, 0.167], ["Ga", 0.6667, 0.6667, 0.167], ["Ga", 0.8333, 1.0, 0.167], ["Ga", 0.6667, 0.1667, 0.167], ["Ga", 0.8333, 0.5, 0.167], ["Ga", 0.0, 0.8333, 0.167], ["Ga", 1.0, 0.3333, 0.167], ["N", 0.0, 0.5, 0.1808], ["N", 0.1667, 0.8333, 0.1808], ["N", 0.0, 0.0, 0.1808], ["N", 0.1667, 0.3333, 0.1808], ["N", 0.3333, 0.6667, 0.1808], ["N", 0.3333, 0.1667, 0.1808], ["N", 0.5, 0.5, 0.1808], ["N", 0.6667, 0.8333, 0.1808], ["N", 0.5, 0.0, 0.1808], ["N", 0.6667, 0.3333, 0.1808], ["N", 0.8333, 0.6667, 0.1808], ["N", 0.8333, 0.1667, 0.1808], ["Ga", 0.0, 0.5, 0.2227], ["Ga", 0.1667, 0.8333, 0.2227], ["Ga", 0.0, 0.0, 0.2227], ["Ga", 0.1667, 0.3333, 0.2227], ["Ga", 0.3333, 0.6667, 0.2227], ["Ga", 0.3333, 0.1667, 0.2227], ["Ga", 0.5, 0.5, 0.2227], ["Ga", 0.6667, 0.8333, 0.2227], ["Ga", 0.5, 0.0, 0.2227], ["Ga", 0.6667, 0.3333, 0.2227], ["Ga", 0.8333, 0.6667, 0.2227], ["Ga", 0.8333, 0.1667, 0.2227], ["N", 0.1667, 0.6667, 0.2364], ["N", 0.3333, 1.0, 0.2364], ["N", 0.1667, 0.1667, 0.2364], ["N", 0.3333, 0.5, 0.2364], ["N", 0.5, 0.8333, 0.2364], ["N", 0.5, 0.3333, 0.2364], ["N", 0.6667, 0.6667, 0.2364], ["N", 0.8333, 1.0, 0.2364], ["N", 0.6667, 0.1667, 0.2364], ["N", 0.8333, 0.5, 0.2364], ["N", 0.0, 0.8333, 0.2364], ["N", 1.0, 0.3333, 0.2364], ["H", 0.3333, 1.0, 0.2583], ["H", 0.1667, 0.1667, 0.2583], ["H", 0.3333, 0.5, 0.2583], ["H", 0.5, 0.8333, 0.2583], ["H", 0.6667, 0.6667, 0.2583], ["H", 0.6667, 0.1667, 0.2583], ["H", 0.8333, 0.5, 0.2583], ["H", 0.0, 0.8333, 0.2583], ["H", 1.0, 0.3333, 0.2583], ["O", 0.1782, 0.8633, 0.6396], ["O", 0.4826, 0.8512, 0.6873], ["N", 0.6843, 0.6912, 0.9068], ["O", 0.1071, 0.2437, 0.913], ["O", 0.8895, 0.5814, 0.9022], ["Zr", 0.3685, 0.0798, 0.8253], ["Zr", 0.2397, 0.4597, 0.8362], ["Ga", 0.2868, 0.7843, 0.8433], ["O", 0.4691, 0.6458, 0.7501], ["O", 0.8341, 0.1358, 0.6428], ["O", 0.1908, 0.5735, 0.733], ["O", 0.2007, 0.7635, 0.8091], ["Ga", 0.4868, 0.1445, 0.9424], ["Zr", 0.3173, 0.3579, 0.9328], ["N", 0.963, 0.8111, 0.8274], ["O", 0.1612, 0.3495, 0.9612], ["O", 0.4631, 0.388, 0.7748], ["Ga", 0.7718, 0.7336, 0.8306], ["O", 0.4903, 0.8402, 0.9073], ["O", 0.0252, 0.429, 0.6846], ["O", 0.1781, 0.9375, 0.6916], ["O", 0.5567, 0.8116, 0.8004], ["Zr", 0.1208, 0.7391, 0.7252], ["O", 0.7039, 0.8046, 0.8587], ["O", 0.3162, 0.524, 0.6848], ["O", 0.3181, 0.8655, 0.7393], ["O", 0.587, 0.6883, 0.6927], ["O", 0.49, 0.497, 0.9607], ["O", 0.4372, 0.4921, 0.8553], ["O", 0.2117, 0.0433, 0.8531], ["Ga", 0.6292, 0.7437, 0.7736], ["Zr", 0.8129, 0.4696, 0.739], ["Ga", 0.342, 0.0153, 0.7612], ["O", 0.2771, 0.3627, 0.7341], ["Ga", 0.0647, 0.8594, 0.8613], ["O", 0.1212, 0.201, 0.6866], ["O", 0.5262, 0.1, 0.6841], ["Ga", 0.6541, 0.2116, 0.767], ["Zr", 0.6209, 0.4499, 0.8056], ["O", 0.7003, 0.5702, 0.7348], ["Zr", 0.3319, 0.9115, 0.6709], ["O", 0.7167, 0.5482, 0.8476], ["Ga", 0.5888, 0.2855, 0.6807], ["O", 0.9643, 0.4847, 0.9637], ["Zr", 0.1132, 0.053, 0.7223], ["O", 0.2522, 0.4745, 0.7955], ["Ga", 0.9456, 0.0841, 0.6687], ["O", 0.3958, 0.5265, 0.9098], ["O", 0.5972, 0.1228, 0.9135], ["Zr", 0.7636, 0.7343, 0.7115], ["Ga", 0.5011, 0.6737, 0.6571], ["O", 0.0041, 0.1421, 0.738], ["Zr", 0.0776, 0.3649, 0.7215], ["O", 0.9893, 0.6325, 0.7592], ["Ga", 0.4486, 0.32, 0.7357], ["Zr", 0.5023, 0.6747, 0.8804], ["O", 0.6438, 0.8437, 0.6416], ["Zr", 0.6446, 0.015, 0.6663], ["O", 0.6014, 0.3942, 0.9004], ["O", 0.3476, 0.6816, 0.9646], ["N", 0.4897, 0.0824, 0.7882], ["O", 0.1785, 0.365, 0.6394], ["Ga", 0.8221, 0.8696, 0.893], ["O", 0.6652, 0.8269, 0.9597], ["O", 0.0601, 0.8803, 0.7452], ["O", 0.9193, 0.3647, 0.9141], ["Zr", 0.3168, 0.334, 0.6658], ["Ga", 0.6498, 0.6545, 0.9456], ["O", 0.7625, 0.388, 0.6965], ["Ga", 0.9995, 0.2867, 0.9372], ["O", 0.0693, 0.4571, 0.8514], ["O", 0.0218, 0.9853, 0.9609], ["O", 0.6965, 0.3652, 0.6444], ["N", 0.7097, 0.0812, 0.7631], ["O", 0.3397, 0.6701, 0.6394], ["Ga", 0.3504, 0.4684, 0.7664], ["N", 0.33, 0.1651, 0.9539], ["O", 0.9142, 0.3525, 0.7392], ["Zr", 0.815, 0.4498, 0.9379], ["O", 0.7875, 0.614, 0.9602], ["Ga", 0.1763, 0.5215, 0.6583], ["O", 0.4876, 0.2833, 0.8362], ["O", 0.001, 0.9981, 0.6403], ["O", 0.3105, 0.1309, 0.7374], ["O", 0.0342, 0.5313, 0.6367], ["O", 0.1894, 0.6081, 0.9131], ["Zr", 0.6748, 0.9975, 0.9347], ["Ga", 0.4653, 0.9916, 0.8884], ["Zr", 0.3067, 0.774, 0.9354], ["O", 0.8834, 0.6861, 0.6449], ["O", 0.4822, 0.9812, 0.6375], ["O", 0.3476, 0.6655, 0.8545], ["O", 0.6004, 0.2869, 0.7376], ["Ga", 0.8113, 0.0489, 0.7373], ["O", 0.8393, 0.1577, 0.9591], ["Ga", 0.5695, 0.9654, 0.7879], ["O", 0.4958, 0.9895, 0.9611], ["Zr", 0.8923, 0.5145, 0.6667], ["O", 0.4642, 0.3381, 0.6945], ["O", 0.6468, 0.3005, 0.9606], ["Zr", 0.0402, 0.539, 0.8853], ["Zr", 0.3819, 0.6812, 0.7146], ["O", 0.3169, 0.9573, 0.9138], ["O", 0.9349, 0.9129, 0.6915], ["O", 0.741, 0.3954, 0.7834], ["Zr", 0.0591, 0.7963, 0.7915], ["O", 0.7536, 0.8543, 0.7433], ["N", 0.6918, 0.6495, 0.7958], ["Zr", 0.1497, 0.9721, 0.9348], ["O", 0.7987, 0.0148, 0.9049], ["O", 0.218, 0.7159, 0.6878], ["Ga", 0.4744, 0.357, 0.8712], ["O", 0.1673, 0.8246, 0.959], ["Zr", 0.1318, 0.1488, 0.8767], ["Ga", 0.7301, 0.5688, 0.8868], ["O", 0.135, 0.7417, 0.8686], ["O", 0.1459, 0.2556, 0.8436], ["O", 0.3379, 0.2031, 0.6411], ["N", 0.0163, 0.9322, 0.8946], ["O", 0.9306, 0.6512, 0.7012], ["O", 0.4832, 0.5089, 0.6415], ["N", 0.4324, 0.9697, 0.85], ["Ga", 0.0291, 0.866, 0.6609], ["O", 0.8001, 0.0606, 0.696], ["O", 0.3225, 0.2462, 0.8951], ["O", 0.2189, 0.0007, 0.7915]]}, "definitions": "The barrier for holes is the channel's valence edge less the insulator's, and that for electrons is the insulator's conduction edge less the channel's. By our own rule, the glass's valence edge passes over one filled level for every 20 anions, which in oxides usually puts it 0.2 to 0.7 eV under the highest, and with nitrogen can put it further. Its conduction edge passes over up to as many empty levels that are spread over fewer than ten atoms.", "run_times": ["r²SCAN and HSE06 on the channel's crystal (4 atoms): 11 s on 16 vCPUs (Intel Xeon).", "melt, quench and vibrations of the glass with PET-MAD, 6 runs (112 atoms): 2,279 to 2,436 s each on 4 vCPUs (AMD EPYC).", "r²SCAN relaxation of the glass in the DFT code, 6 runs (112 atoms): 218 to 1,374 s each on 16 vCPUs (AMD EPYC, Intel Xeon).", "levels of the glass in the DFT code, once with HSE06 and twice with dielectric-dependent PBE0, 6 runs (112 atoms): 276 to 1,089 s each on 16 vCPUs (AMD EPYC, Intel Xeon).", "melt and quench of the insulator on the channel with PET-MAD, 10 runs (294 atoms): 595 to 1,706 s each on 16 vCPUs (AMD EPYC, Intel Xeon).", "r²SCAN relaxation of the stack in the DFT code, 10 runs (384 atoms): 383 to 721 s each on 16 vCPUs (AMD EPYC, Intel Xeon)."]}